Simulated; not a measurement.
{"formula": "CaPtBr5", "space_group": "C2/c", "property": "optical response and colour of a metal", "method": {"name": "r²SCAN+rVV10", "program": "dft", "known_error": "In our tests on 21 metals, its reflectance near 633 nm missed the measured one by 4 percentage points in the median, but by 19 to 28 in copper, TiN and AuAl₂, and in an earlier test by 38 in VN."}, "notes": ["The spectrum is that of independent particles, without local fields or spin–orbit coupling. The free electrons' damping isn't calculated, but taken as 0.1 eV. The transitions between bands are smeared by 0.1 eV, and their lifetimes, which would smooth peaks and dips, are left out.", "A reflectance is a flat surface's at normal incidence, and the colour is that of its mirror reflection in daylight. They and ε are means over polarisations. The film is free-standing and has that mean ε, and the sunlight is AM1.5G. The sphere is far smaller than the wavelength, and a value for a range is a mean over photon energy.", "The lowest plasmon is taken as the first energy at which ε₁ rises through zero with an ε₂ under 2, or under 5 if that zero is sharp. The strongest peak of energy loss can lie far higher."], "caution": "Some of these results are doubtful; see the notes after them.", "values": {"unscreened_plasma_energy_of_free_electrons_eV": 2.52, "least_unscreened_plasma_energy_over_polarisations_eV": 0.09, "polarisation_of_plasmon_and_onset": "in the direction in which the crystal conducts best", "lowest_plasmon_eV": 2.75, "interband_onset_eV": null, "width_of_clear_window_above_plasmon_eV": 2.37, "reflectance_percent": {"450 nm": 21, "550 nm": 27, "633 nm": 33, "650 nm": 34}, "permittivity_at_633_nm": {"ε1": 4.2, "ε2": 0.96}, "interband_ε2": {"0.5 eV": 0.15, "0.75 eV": 0.03, "1 eV": 0.11, "1.25 eV": 0.39, "1.5 eV": 0.57, "2 eV": 0.96, "3 eV": 3.2, "5 eV": 2.9}, "colour_CIELAB": {"L*": 60, "a*": 3, "b*": 11, "C*": 11}, "sunlight_absorbed_by_an_opaque_piece_percent": 65, "daylight_through_a_10_nm_film_percent": 78, "width_of_hyperbolic_range_eV": 1.78, "absorption_of_a_small_sphere_in_water_um2_per_um3": {"400 to 700 nm": 18, "700 to 1350 nm": 12}, "mean_interband_ε2_from_800_to_2500_nm": 0.23}, "structure": {"cell": {"a": 9.52, "b": 9.25, "c": 9.842, "beta": 110.17}, "sites": [["Ca", "4e", 0, 0.0598, 0.25], ["Pt", "4c", 0.25, 0.25, 0], ["Br", "4e", 0, 0.7488, 0.25], ["Br", "8f", 0.0795, 0.3208, 0.1266], ["Br", "8f", 0.2065, -0.0064, 0.0437]], "relaxed_in": "r²SCAN+rVV10", "starting_structure": "a calculated one from the Alexandria database"}, "ground_state": {"method": "r²SCAN+rVV10", "program": "dft", "energy_above_hull_meV_per_atom": 44, "magnetic_order": "none"}, "notes_on_the_results": {"notes": ["The free electrons' plasma energy is 2.52 eV (4.4 at 53° from c, 0.2 at 33° from a and 0.1 along b). The plasmon is given for light polarised in the direction in which the crystal conducts best. With the transitions between bands, the lowest plasmon lies at 2.75 eV, where that polarisation's ε₁ rises through zero and ε₂, with the free electrons' part, is 1.1.", "Up to 8 eV, the mean ε₂ of the transitions between bands has local peaks of 3.4 at 3.1 eV and 3.6 at 5.3 eV. For light polarised in the direction in which the crystal conducts best, the ε₂ of the transitions between bands is already over 1 at 0.3 eV, the lowest energy that is looked at, so no onset is given. But it falls under 1 higher up. Counting only energies below 5 eV, it stays there longest from 2.73 eV, and that stretch ends at 5.11 eV. It stays under 1 from the plasmon up to 5.11 eV, which is a clear window of 2.37 eV.", "At 633 nm, by axis, ε is −2.0 + 1.3i at 54° from c, 6.3 + 0.55i along b and 8.4 + 0.99i at 34° from a. Depending on the polarisation, the reflectance runs from 19 to 58%, a contrast of 39 points.", "Between 0.5 and 5 eV, a small sphere of it in water absorbs with its most prominent peak at 1.72 eV, where its cross-section for each volume is 46 μm² per μm³ and ε is −3.5 + 1.3i for the polarisation that absorbs most. The sphere's plasmon needs ε₁ near −3.5 and a small ε₂.", "From 0.3 eV, the lowest energy that is looked at, to 2.08 eV the crystal is hyperbolic: ε₁ is negative for one polarisation and positive for another, and in both larger in size than ε₂. The loss matters least at 0.96 eV, where ε is −20 + 2.2i at 54° from c and 5.6 + 0.04i along b. Its upper end is set by the negative ε₁, and just beyond it ε is −1.3 + 1.4i at 54° from c.", "Its free electrons move almost only along one direction. Such a metal often opens a gap by a Peierls distortion, which needs a larger cell or less symmetry than the relaxation allows.", "The remaining notes are on the crystal's structure and ground state.", "The ground state's bands, in r²SCAN+rVV10, touch or overlap only slightly, and that functional can close a real gap."]}, "run_times": {"this_property": ["r²SCAN+rVV10 single point with independent-particle optics (14 atoms, 144 k-points, 72-point k-mesh for the optics, 194 bands, k·p interpolation between the k-points): 88 s on 16 vCPUs (Intel Xeon)."]}}